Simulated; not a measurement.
{"material": "MgCu₂ on AlGaN₂(0001)", "family": "contacts to nitride semiconductors", "design": {"semiconductor": "AlGaN2", "face": "(0001)", "contact": "MgCu2"}, "name": "MgCu₂ on AlGaN₂(0001)", "semiconductor": "AlGaN2", "semiconductor_face": "(0001)", "contact": "MgCu2", "contact_structure": "relaxed from COD 1524810", "contact_space_group": "Fd-3m", "spin": "none, so any magnetic order is left out", "terminating_element": null, "segregated_element": null, "method": "Periodic cells of alternating semiconductor and contact, each with two interfaces and its own orientation of the contact, which takes the strain. The learned potential PET-MAD chose each cell's endings and arrangement. Our DFT code then relaxed all but the semiconductor's middle in r²SCAN (PAW, 480 eV). A barrier joins r²SCAN's Fermi level to the bulk's HSE06 band edges through the electrostatic potential in that middle, with spin–orbit coupling in the valence edge. It is the named face's, and the interface energy is the mean of that face's and the opposite one's. The interface energy is against the bulk semiconductor and the strained contact, whose strain energy is the learned potential's, at the chemical potentials given, which are in the middle of any range that is left free, and against the pure element for any added atoms. That with no reservoir has each cell at the potentials that favour it least, of those that the two crystals allow with the difference between the two mixed elements held as given. A relaxation has settled once its forces are under 0.12 eV/Å and the next step promises under 0.03 eV, or once they are under 0.35 eV/Å and two steps have gained under 0.03 eV.", "check_against_measurements": {"summary": "This method failed its comparison with measurements on such contacts. Against published electron barriers of 13 contacts on GaN and AlN, it was 1.16 eV off (root mean square), though studies of n-type and p-type layers differ by more than that among themselves. Within one study, the difference between two contacts was 1.00 eV off, which is worse than the 0.42 eV of predicting none. AlGaN₂, BN, most compounds and interface energies are unchecked. That comparison came before the search was made to favour stoichiometric faces, and a rerun of most of its cases was still worse than predicting none. The calculated gaps of GaN and AlN are 3.15 and 5.61 eV, against a measured 3.43 (Liu et al., MRS Proceedings) and 6.02 (Physical Review B 82, 075208, 2010). So these values are this method's, and aren't known to be a real contact's.", "properties": {}}, "notes": ["across this face the ordered alloy is a stack of pure planes, and each face is tried with only three of its four endings, so which parent compound's layer the contact meets, and a surplus of up to a plane, needn't be a preference", "on this polar face the barrier is rough, as the potential's slope in the semiconductor's middle is followed in a straight line to the face", "every interface is clean and at 0 K; the search lets the outer 3 to 4 Å of each crystal mix, which for a reactive metal can take up most or all of the contact, as that may be only 11 Å thick", "the search is short and can miss the lowest arrangement, and the barriers have no image lowering or band bending", "the k-mesh is shifted to leave out the zone's centre, so states at a band's very edge aren't sampled; a negative barrier means that the Fermi level lies in the band, and its size is rough", "VASP supplied the band edges' small steps from the k-mesh to the true extrema, and the spin–orbit shift", "the two mixed elements' chemical potentials differ as the energies of formation of AlN and GaN do, or as nearly as the contact allows", "in choosing the cells, any more or less N than a stoichiometric face has was priced at whichever end of the semiconductor's range of chemical potentials favours it least", "AlGaN₂ is an ordered crystal, which stands for the alloy with equal parts", "the search could add or remove outer atoms, so the element that meets the contact needn't be the one that usually ends this face"], "electron_barrier_eV": 2.22, "hole_barrier_eV": 1.96, "hse06_band_gap_eV": 4.18, "interface_energy_J_per_m2": 1.24, "interface_energy_with_no_reservoir_J_per_m2": 1.32, "values_are": "means over the cells", "cells_without_a_result": 0, "barrier_standard_error_eV": 0.19, "barrier_standard_error_is": "from the 0.27 eV by which such a contact's cells usually scatter", "chemical_potentials_against_the_elements_eV": {"Al": -2.6, "Ga": -0.65, "N": -0.65, "Mg": -0.19, "Cu": -0.1}, "cells": [{"contact_face": "(111)", "contact_strains_percent": [-2.3, -2.3], "area_angstrom2": 60.0, "formula": "Al28Cu40Ga35Mg22N63", "electron_barrier_eV": 2.31, "hole_barrier_eV": 1.87, "interface_energy_J_per_m2": 1.22, "rough_electron_barrier_at_the_opposite_face_eV": 1.88, "k_mesh": [4, 4, 1], "largest_force_eV_per_angstrom": 0.1, "relaxation_settled": true, "thickest_mixed_layer_angstrom": 0.0, "contact_atoms": 62, "contact_atoms_over_3.6_angstrom_from_the_semiconductors": 45, "structure_from_the_learned_potential": {"lattice_angstrom": [[-1.573, 8.172, 0.0], [-6.291, -5.448, 0.0], [1.041, 1.793, 37.635]], "species": ["Cu", "Cu", "Cu", "Cu", "Cu", "Cu", "Cu", "Cu", "Cu", "Mg", "Mg", "Mg", "Cu", "Cu", "Cu", "Mg", "Mg", "N", "N", "N", "N", "N", "N", "N", "Ga", "Ga", "Ga", "Ga", "Ga", "Ga", "Ga", "N", "N", "N", "N", "N", "N", "N", "Al", "Al", "Al", "Al", "Al", "Al", "Al", "N", "N", "N", "N", "N", "N", "N", "Ga", "Ga", "Ga", "Ga", "Ga", "Ga", "Ga", "N", "N", "N", "N", "N", "N", "N", "Al", "Al", "Al", "Al", "Al", "Al", "Al", "N", "N", "N", "N", "N", "N", "N", "Ga", "Ga", "Ga", "Ga", "Ga", "Ga", "Ga", "N", "N", "N", "N", "N", "N", "N", "Al", "Al", "Al", "Al", "Al", "Al", "Al", "N", "N", "N", "N", "N", "N", "N", "Ga", "Ga", "Ga", "Ga", "Ga", "Ga", "Ga", "Al", "N", "N", "N", "N", "N", "N", "N", "Al", "Al", "Al", "Al", "Al", "Al", "N", "N", "N", "N", "N", "N", "Ga", "Ga", "Ga", "N", "Ga", "Ga", "Ga", "Ga", "Mg", "Mg", "Cu", "Cu", "Cu", "Cu", "Mg", "Mg", "Mg", "Cu", "Cu", "Cu", "Cu", "Cu", "Cu", "Cu", "Cu", "Cu", "Mg", "Mg", "Mg", "Cu", "Cu", "Cu", "Mg", "Mg", "Mg", "Cu", "Cu", "Cu", "Cu", "Cu", "Cu", "Cu", "Cu", "Cu", "Mg", "Mg", "Mg", "Cu", "Cu", "Cu", "Mg", "Mg", "Mg"], "cartesian_positions_angstrom": [[-3.444, 4.971, -14.466], [-1.834, 3.218, -14.467], [-4.159, 2.701, -14.465], [-6.538, -4.057, -14.448], [-1.081, -0.911, -14.449], [-6.534, 2.24, -14.45], [-4.953, 0.471, -14.438], [-3.402, -1.396, -14.439], [-5.797, -1.803, -14.442], [-6.716, -0.121, -12.604], [-4.406, -3.024, -12.602], [-3.033, 0.427, -12.604], [-0.855, 2.57, -12.42], [-3.374, 6.15, -12.42], [-5.212, 2.174, -12.419], [0.0, 0.003, -12.319], [-3.147, 3.632, -11.915], [-6.303, 0.014, -10.58], [-4.727, -2.743, -10.579], [-3.127, 0.001, -10.58], [-1.612, 2.76, -10.58], [-3.16, 5.394, -10.581], [-4.667, 2.736, -10.58], [-0.001, -0.001, -10.356], [-4.718, -0.908, -9.957], [-1.596, -0.925, -9.846], [-6.294, -3.606, -9.844], [-6.267, 1.803, -9.845], [-1.533, 4.577, -9.818], [-4.772, 4.554, -9.818], [-3.132, 1.761, -9.817], [-4.718, -0.909, -7.947], [-6.299, -3.613, -7.89], [-6.269, 1.812, -7.892], [-1.586, -0.926, -7.891], [-4.722, 4.535, -7.889], [-1.574, 4.544, -7.889], [-3.14, 1.814, -7.888], [-0.0, -0.001, -7.343], [-3.155, -0.015, -7.321], [-6.274, -0.002, -7.321], [-4.725, -2.709, -7.321], [-4.716, 2.72, -7.301], [-1.571, 2.727, -7.301], [-3.149, 5.447, -7.301], [-4.718, -2.72, -5.432], [-6.289, -0.002, -5.432], [-3.15, -0.001, -5.432], [-4.718, 2.725, -5.421], [-0.001, 0.0, -5.444], [-1.576, 2.725, -5.421], [-3.146, 5.446, -5.421], [-6.29, -3.634, -4.761], [-1.571, 4.541, -4.754], [-4.719, -0.908, -4.753], [-6.295, 1.816, -4.761], [-1.572, -0.904, -4.761], [-3.147, 1.814, -4.754], [-4.721, 4.542, -4.754], [-6.291, -3.632, -2.798], [-1.573, 4.54, -2.798], [-4.718, -0.908, -2.798], [-6.291, 1.816, -2.798], [-1.573, -0.908, -2.798], [-3.145, 1.816, -2.798], [-4.718, 4.54, -2.798], [-4.718, -2.724, -2.226], [-6.291, 0.0, -2.226], [-3.145, 0.0, -2.226], [-4.718, 2.724, -2.226], [0.0, 0.0, -2.226], [-1.573, 2.724, -2.226], [-3.145, 5.448, -2.226], [-4.718, -2.724, -0.334], [-6.291, 0.0, -0.334], [-3.145, 0.0, -0.334], [-4.718, 2.724, -0.334], [0.0, 0.0, -0.334], [-1.573, 2.724, -0.334], [-3.145, 5.448, -0.334], [-6.291, -3.632, 0.334], [-1.573, 4.54, 0.334], [-4.718, -0.908, 0.334], [-6.291, 1.816, 0.334], [-1.573, -0.908, 0.334], [-3.145, 1.816, 0.334], [-4.718, 4.54, 0.334], [-6.291, -3.632, 2.3], [-1.573, 4.54, 2.3], [-4.718, -0.908, 2.3], [-6.291, 1.816, 2.3], [-1.573, -0.908, 2.3], [-3.145, 1.816, 2.3], [-4.718, 4.54, 2.3], [-4.718, -2.724, 2.872], [-6.291, 0.0, 2.872], [-3.145, 0.0, 2.872], [-4.718, 2.724, 2.872], [0.0, 0.0, 2.872], [-1.573, 2.724, 2.872], [-3.145, 5.448, 2.872], [-4.719, -2.724, 4.77], [-6.293, -0.004, 4.77], [-3.148, 0.001, 4.77], [-4.714, 2.727, 4.77], [-0.005, 0.004, 4.77], [-1.574, 2.725, 4.771], [-3.145, 5.45, 4.77], [-6.292, -3.627, 5.43], [-1.577, 4.539, 5.43], [-4.717, -0.909, 5.427], [-6.292, 1.817, 5.408], [-1.577, -0.907, 5.428], [-3.143, 1.815, 5.43], [-4.717, 4.544, 5.427], [-1.573, 2.725, 7.977], [-6.291, 1.817, 7.369], [-1.578, -0.907, 7.399], [-4.714, 4.545, 7.398], [-4.716, -0.912, 7.398], [-3.14, 1.815, 7.407], [-1.576, 4.537, 7.408], [-6.292, -3.626, 7.408], [-1.57, 8.168, 7.935], [-6.288, 0.006, 7.934], [-4.724, 2.725, 7.932], [-3.15, -0.002, 7.973], [-3.145, 5.454, 7.973], [-4.712, -2.725, 7.971], [-7.854, 2.714, 9.827], [-6.288, 0.017, 9.824], [-4.738, 2.72, 9.823], [-3.167, 0.003, 9.889], [-3.135, 5.465, 9.889], [-4.709, -2.739, 9.886], [-3.202, 1.827, 10.539], [-1.539, 4.58, 10.539], [-6.273, -3.677, 10.532], [-1.575, 2.724, 9.922], [-6.293, 1.817, 10.547], [-1.556, -0.872, 10.574], [-4.761, -0.906, 10.573], [-4.699, 4.503, 10.57], [-1.579, 2.701, 12.71], [-3.155, -1.84, 12.799], [-1.032, -0.032, 12.906], [-5.786, -0.907, 12.898], [-4.213, 3.587, 12.895], [-6.3, 1.79, 13.0], [-2.016, 5.49, 13.468], [-3.78, 0.928, 13.464], [-5.235, -3.774, 13.465], [-1.311, 1.329, 15.032], [-6.819, -1.832, 15.032], [-2.9, 3.151, 15.031], [-2.094, -0.922, 15.052], [-4.479, -1.384, 15.048], [-4.46, 4.954, 15.049], [-6.038, 0.417, 15.09], [-5.237, 2.702, 15.086], [-7.616, 2.252, 15.091], [-2.111, 5.418, 16.559], [-5.249, -3.651, 16.56], [-3.67, 0.878, 16.56], [-6.293, 1.794, 17.113], [-3.157, -1.839, 17.084], [-1.581, 2.695, 17.077], [-4.201, 3.602, 17.615], [-1.054, -0.024, 17.617], [-5.776, -0.933, 17.617], [-7.347, 0.885, 19.13], [-4.202, -2.748, 19.128], [-2.627, 1.791, 19.13], [-6.562, 3.155, 19.142], [-3.414, -0.479, 19.132], [-1.842, 4.06, 19.114], [-4.986, 1.337, 19.146], [-3.417, 5.875, 19.117], [-6.56, -3.201, 19.126], [-4.197, 3.604, 20.64], [-1.061, -0.028, 20.641], [-5.774, -0.929, 20.641], [-2.109, 5.42, 21.145], [-5.252, -3.652, 21.175], [-3.673, 0.884, 21.18], [-6.308, 1.804, 21.753], [-3.161, -1.856, 21.752], [-1.564, 2.699, 21.752]]}, "structure_relaxed_in_r2scan": {"lattice_angstrom": [[-1.573, 8.172, 0.0], [-6.291, -5.448, 0.0], [1.011, 1.827, 37.664]], "species": ["Cu", "Cu", "Cu", "Cu", "Cu", "Cu", "Cu", "Cu", "Cu", "Mg", "Mg", "Mg", "Cu", "Cu", "Cu", "Mg", "Mg", "N", "N", "N", "N", "N", "N", "N", "Ga", "Ga", "Ga", "Ga", "Ga", "Ga", "Ga", "N", "N", "N", "N", "N", "N", "N", "Al", "Al", "Al", "Al", "Al", "Al", "Al", "N", "N", "N", "N", "N", "N", "N", "Ga", "Ga", "Ga", "Ga", "Ga", "Ga", "Ga", "N", "N", "N", "N", "N", "N", "N", "Al", "Al", "Al", "Al", "Al", "Al", "Al", "N", "N", "N", "N", "N", "N", "N", "Ga", "Ga", "Ga", "Ga", "Ga", "Ga", "Ga", "N", "N", "N", "N", "N", "N", "N", "Al", "Al", "Al", "Al", "Al", "Al", "Al", "N", "N", "N", "N", "N", "N", "N", "Ga", "Ga", "Ga", "Ga", "Ga", "Ga", "Ga", "Al", "N", "N", "N", "N", "N", "N", "N", "Al", "Al", "Al", "Al", "Al", "Al", "N", "N", "N", "N", "N", "N", "Ga", "Ga", "Ga", "N", "Ga", "Ga", "Ga", "Ga", "Mg", "Mg", "Cu", "Cu", "Cu", "Cu", "Mg", "Mg", "Mg", "Cu", "Cu", "Cu", "Cu", "Cu", "Cu", "Cu", "Cu", "Cu", "Mg", "Mg", "Mg", "Cu", "Cu", "Cu", "Mg", "Mg", "Mg", "Cu", "Cu", "Cu", "Cu", "Cu", "Cu", "Cu", "Cu", "Cu", "Mg", "Mg", "Mg", "Cu", "Cu", "Cu", "Mg", "Mg", "Mg"], "cartesian_positions_angstrom": [[-3.468, 4.963, -14.482], [-1.85, 3.221, -14.481], [-4.162, 2.691, -14.483], [-6.556, -4.06, -14.466], [-1.09, -0.915, -14.466], [-6.543, 2.245, -14.461], [-4.96, 0.466, -14.459], [-3.416, -1.407, -14.462], [-5.816, -1.799, -14.452], [-6.698, -0.122, -12.594], [-4.419, -3.026, -12.6], [-3.051, 0.422, -12.606], [-0.869, 2.566, -12.433], [-3.364, 6.132, -12.433], [-5.205, 2.197, -12.432], [-0.009, 0.006, -12.319], [-3.146, 3.631, -11.919], [-6.303, 0.014, -10.552], [-4.721, -2.739, -10.554], [-3.128, 0.005, -10.559], [-1.609, 2.764, -10.569], [-3.16, 5.399, -10.569], [-4.668, 2.737, -10.566], [0.0, 0.001, -10.343], [-4.718, -0.907, -9.953], [-1.594, -0.925, -9.855], [-6.296, -3.602, -9.855], [-6.264, 1.808, -9.852], [-1.535, 4.579, -9.818], [-4.769, 4.555, -9.818], [-3.132, 1.765, -9.82], [-4.718, -0.907, -7.93], [-6.299, -3.611, -7.884], [-6.268, 1.814, -7.883], [-1.586, -0.925, -7.884], [-4.721, 4.535, -7.876], [-1.575, 4.546, -7.877], [-3.138, 1.815, -7.878], [0.0, 0.001, -7.35], [-3.154, -0.014, -7.321], [-6.273, -0.0, -7.321], [-4.726, -2.708, -7.322], [-4.715, 2.72, -7.301], [-1.57, 2.728, -7.301], [-3.15, 5.448, -7.301], [-4.717, -2.721, -5.425], [-6.289, -0.002, -5.425], [-3.148, -0.001, -5.425], [-4.716, 2.725, -5.414], [0.0, 0.0, -5.44], [-1.574, 2.725, -5.414], [-3.145, 5.446, -5.414], [-6.289, -3.635, -4.763], [-1.57, 4.541, -4.755], [-4.718, -0.908, -4.757], [-6.295, 1.816, -4.764], [-1.57, -0.904, -4.763], [-3.146, 1.814, -4.755], [-4.72, 4.542, -4.756], [-6.291, -3.632, -2.798], [-1.573, 4.54, -2.798], [-4.718, -0.908, -2.798], [-6.291, 1.816, -2.798], [-1.573, -0.908, -2.798], [-3.145, 1.816, -2.798], [-4.718, 4.54, -2.798], [-4.718, -2.724, -2.226], [-6.291, 0.0, -2.226], [-3.145, 0.0, -2.226], [-4.718, 2.724, -2.226], [0.0, 0.0, -2.226], [-1.573, 2.724, -2.226], [-3.145, 5.448, -2.226], [-4.718, -2.724, -0.334], [-6.291, 0.0, -0.334], [-3.145, 0.0, -0.334], [-4.718, 2.724, -0.334], [0.0, 0.0, -0.334], [-1.573, 2.724, -0.334], [-3.145, 5.448, -0.334], [-6.291, -3.632, 0.334], [-1.573, 4.54, 0.334], [-4.718, -0.908, 0.334], [-6.291, 1.816, 0.334], [-1.573, -0.908, 0.334], [-3.145, 1.816, 0.334], [-4.718, 4.54, 0.334], [-6.291, -3.632, 2.3], [-1.573, 4.54, 2.3], [-4.718, -0.908, 2.3], [-6.291, 1.816, 2.3], [-1.573, -0.908, 2.3], [-3.145, 1.816, 2.3], [-4.718, 4.54, 2.3], [-4.718, -2.724, 2.872], [-6.291, 0.0, 2.872], [-3.145, 0.0, 2.872], [-4.718, 2.724, 2.872], [0.0, 0.0, 2.872], [-1.573, 2.724, 2.872], [-3.145, 5.448, 2.872], [-4.717, -2.728, 4.763], [-6.291, -0.009, 4.763], [-3.146, -0.002, 4.762], [-4.712, 2.722, 4.763], [-0.004, 0.001, 4.763], [-1.572, 2.721, 4.763], [-3.143, 5.446, 4.763], [-6.291, -3.63, 5.436], [-1.575, 4.533, 5.437], [-4.715, -0.914, 5.434], [-6.29, 1.812, 5.414], [-1.577, -0.911, 5.433], [-3.14, 1.811, 5.437], [-4.716, 4.54, 5.432], [-1.572, 2.716, 8.001], [-6.29, 1.809, 7.36], [-1.58, -0.913, 7.39], [-4.713, 4.539, 7.389], [-4.714, -0.92, 7.392], [-3.138, 1.808, 7.4], [-1.575, 4.526, 7.399], [-6.293, -3.632, 7.398], [-1.57, 8.161, 7.941], [-6.287, -0.003, 7.946], [-4.723, 2.718, 7.944], [-3.15, -0.008, 7.991], [-3.142, 5.447, 7.983], [-4.712, -2.735, 7.985], [-7.85, 2.701, 9.814], [-6.284, 0.008, 9.822], [-4.738, 2.712, 9.819], [-3.165, -0.008, 9.89], [-3.13, 5.457, 9.877], [-4.705, -2.752, 9.881], [-3.21, 1.817, 10.578], [-1.538, 4.576, 10.566], [-6.261, -3.697, 10.563], [-1.572, 2.711, 9.929], [-6.292, 1.808, 10.55], [-1.545, -0.88, 10.593], [-4.764, -0.92, 10.6], [-4.689, 4.495, 10.592], [-1.562, 2.705, 12.652], [-3.135, -1.832, 12.758], [-0.992, -0.062, 12.898], [-5.736, -0.89, 12.898], [-4.212, 3.6, 12.883], [-6.296, 1.8, 13.001], [-1.995, 5.482, 13.46], [-3.764, 0.941, 13.458], [-5.229, -3.751, 13.455], [-1.303, 1.338, 15.01], [-6.801, -1.825, 15.032], [-2.889, 3.163, 15.023], [-2.085, -0.906, 15.031], [-4.468, -1.373, 15.029], [-4.448, 4.959, 15.038], [-6.024, 0.427, 15.094], [-5.23, 2.716, 15.088], [-7.611, 2.256, 15.099], [-2.11, 5.43, 16.544], [-5.249, -3.632, 16.546], [-3.666, 0.878, 16.542], [-6.292, 1.809, 17.111], [-3.151, -1.832, 17.061], [-1.575, 2.701, 17.054], [-4.213, 3.613, 17.624], [-1.056, -0.008, 17.632], [-5.781, -0.92, 17.627], [-7.358, 0.899, 19.122], [-4.215, -2.734, 19.117], [-2.638, 1.798, 19.117], [-6.573, 3.164, 19.139], [-3.421, -0.472, 19.13], [-1.862, 4.069, 19.105], [-4.999, 1.344, 19.142], [-3.434, 5.888, 19.112], [-6.575, -3.181, 19.121], [-4.222, 3.62, 20.631], [-1.084, -0.009, 20.638], [-5.796, -0.906, 20.634], [-2.138, 5.445, 21.136], [-5.281, -3.632, 21.165], [-3.705, 0.904, 21.179], [-6.342, 1.832, 21.754], [-3.192, -1.842, 21.748], [-1.588, 2.728, 21.743]]}}, {"contact_face": "(111)", "contact_strains_percent": [-2.3, -2.3], "area_angstrom2": 60.0, "formula": "Al28Cu37Ga35Mg23N63", "electron_barrier_eV": 2.13, "hole_barrier_eV": 2.05, "interface_energy_J_per_m2": 1.26, "rough_electron_barrier_at_the_opposite_face_eV": 1.04, "k_mesh": [4, 4, 1], "largest_force_eV_per_angstrom": 0.105, "relaxation_settled": true, "thickest_mixed_layer_angstrom": 0.0, "contact_atoms": 60, "contact_atoms_over_3.6_angstrom_from_the_semiconductors": 45, "structure_from_the_learned_potential": {"lattice_angstrom": [[-1.573, 8.172, 0.0], [-6.291, -5.448, 0.0], [-2.26, 3.201, 37.476]], "species": ["Cu", "Cu", "Cu", "Cu", "Cu", "Cu", "Cu", "Cu", "Cu", "Mg", "Mg", "Mg", "Cu", "Mg", "Mg", "N", "N", "N", "N", "N", "N", "N", "Ga", "Ga", "Ga", "Ga", "Ga", "Ga", "Ga", "N", "N", "N", "N", "N", "N", "N", "Al", "Al", "Al", "Al", "Al", "Al", "Al", "N", "N", "N", "N", "N", "N", "N", "Ga", "Ga", "Ga", "Ga", "Ga", "Ga", "Ga", "N", "N", "N", "N", "N", "N", "N", "Al", "Al", "Al", "Al", "Al", "Al", "Al", "N", "N", "N", "N", "N", "N", "N", "Ga", "Ga", "Ga", "Ga", "Ga", "Ga", "Ga", "N", "N", "N", "N", "N", "N", "N", "Al", "Al", "Al", "Al", "Al", "Al", "Al", "N", "N", "N", "N", "N", "N", "N", "Ga", "Ga", "Ga", "Ga", "Ga", "Ga", "Ga", "N", "N", "N", "N", "N", "N", "N", "Al", "Al", "Al", "Al", "Al", "Al", "Al", "Ga", "N", "N", "N", "N", "N", "N", "N", "Ga", "Ga", "Ga", "Ga", "Ga", "Ga", "Mg", "Mg", "Mg", "Cu", "Cu", "Cu", "Mg", "Mg", "Mg", "Cu", "Cu", "Cu", "Cu", "Cu", "Cu", "Cu", "Cu", "Cu", "Mg", "Mg", "Mg", "Cu", "Cu", "Cu", "Mg", "Mg", "Mg", "Cu", "Cu", "Cu", "Cu", "Cu", "Cu", "Cu", "Cu", "Cu", "Mg", "Mg", "Mg", "Cu", "Cu", "Cu", "Mg", "Mg", "Mg"], "cartesian_positions_angstrom": [[-6.44, -0.804, -14.376], [-1.781, -0.071, -14.317], [-3.244, 1.817, -14.116], [-4.862, -2.694, -14.192], [-5.66, -5.004, -14.133], [-4.851, 3.636, -14.13], [-4.113, -0.396, -14.198], [-2.432, 4.093, -14.303], [-1.746, 6.349, -14.092], [-2.934, -1.755, -12.18], [-5.475, 1.307, -12.424], [-6.297, -1.717, -12.016], [-4.678, -3.991, -12.176], [-1.395, 0.869, -11.999], [-3.243, 3.602, -11.942], [-4.715, 2.691, -10.618], [-3.044, -0.052, -10.635], [-1.571, 2.741, -10.713], [-6.329, -5.391, -10.528], [-3.229, 5.394, -10.632], [-6.248, 0.012, -10.66], [-4.75, -2.676, -10.564], [-3.155, 1.753, -9.866], [-1.526, -0.966, -9.816], [-6.341, 1.842, -9.877], [-4.665, -0.835, -9.858], [-4.775, 4.521, -9.805], [-1.578, 4.613, -9.893], [-6.293, -3.61, -9.782], [-3.137, 1.808, -7.931], [-6.295, 1.815, -7.928], [-1.565, -0.929, -7.884], [-4.707, -0.897, -7.918], [-4.732, 4.531, -7.885], [-1.575, 4.545, -7.949], [-6.298, -3.615, -7.87], [-3.135, -0.005, -7.306], [-6.289, 0.004, -7.327], [-1.571, 8.169, -7.304], [-4.722, 2.709, -7.317], [-3.148, 5.436, -7.301], [-4.72, -2.709, -7.296], [-1.582, 2.735, -7.312], [-4.718, -2.718, -5.426], [-6.295, -0.001, -5.448], [-3.144, 0.002, -5.434], [-4.72, 2.718, -5.44], [-0.0, 0.001, -5.432], [-1.58, 2.73, -5.438], [-3.145, 5.442, -5.43], [-6.294, -3.628, -4.752], [-1.572, 4.542, -4.748], [-4.719, -0.902, -4.75], [-6.292, 1.814, -4.752], [-1.572, -0.91, -4.75], [-3.147, 1.817, -4.749], [-4.72, 4.536, -4.75], [-6.291, -3.632, -2.798], [-1.573, 4.54, -2.798], [-4.718, -0.908, -2.798], [-6.291, 1.816, -2.798], [-1.573, -0.908, -2.798], [-3.145, 1.816, -2.798], [-4.718, 4.54, -2.798], [-4.718, -2.724, -2.226], [-6.291, 0.0, -2.226], [-3.145, 0.0, -2.226], [-4.718, 2.724, -2.226], [0.0, 0.0, -2.226], [-1.573, 2.724, -2.226], [-3.145, 5.448, -2.226], [-4.718, -2.724, -0.334], [-6.291, 0.0, -0.334], [-3.145, 0.0, -0.334], [-4.718, 2.724, -0.334], [0.0, 0.0, -0.334], [-1.573, 2.724, -0.334], [-3.145, 5.448, -0.334], [-6.291, -3.632, 0.334], [-1.573, 4.54, 0.334], [-4.718, -0.908, 0.334], [-6.291, 1.816, 0.334], [-1.573, -0.908, 0.334], [-3.145, 1.816, 0.334], [-4.718, 4.54, 0.334], [-6.291, -3.632, 2.3], [-1.573, 4.54, 2.3], [-4.718, -0.908, 2.3], [-6.291, 1.816, 2.3], [-1.573, -0.908, 2.3], [-3.145, 1.816, 2.3], [-4.718, 4.54, 2.3], [-4.718, -2.724, 2.872], [-6.291, 0.0, 2.872], [-3.145, 0.0, 2.872], [-4.718, 2.724, 2.872], [0.0, 0.0, 2.872], [-1.573, 2.724, 2.872], [-3.145, 5.448, 2.872], [-4.716, -2.729, 4.782], [-6.297, 0.002, 4.767], [-3.146, -0.003, 4.767], [-4.716, 2.728, 4.767], [-0.008, 0.001, 4.782], [-1.571, 2.731, 4.781], [-3.146, 5.449, 4.765], [-6.292, -3.631, 5.424], [-1.58, 4.554, 5.432], [-4.723, -0.902, 5.412], [-6.286, 1.818, 5.412], [-1.581, -0.918, 5.431], [-3.148, 1.812, 5.412], [-4.705, 4.54, 5.431], [-3.15, 1.808, 7.377], [-6.281, 1.816, 7.377], [-4.723, -0.899, 7.377], [-1.584, -0.928, 7.409], [-4.696, 4.54, 7.41], [-1.583, 4.561, 7.412], [-6.291, -3.632, 7.449], [-4.677, -2.698, 7.912], [-1.572, 8.123, 7.913], [-1.615, 2.749, 7.914], [-3.153, -0.002, 7.954], [-4.712, 2.718, 7.956], [-6.288, 0.01, 7.958], [-3.146, 5.448, 8.048], [-6.292, -3.632, 10.056], [-4.685, -2.696, 9.829], [-1.568, 8.128, 9.831], [-3.174, -0.017, 9.847], [-1.616, 2.742, 9.833], [-4.69, 2.71, 9.85], [-6.294, 0.034, 9.853], [-3.148, 5.449, 10.015], [-4.759, -0.906, 10.575], [-6.271, 1.853, 10.58], [-3.129, 1.778, 10.578], [-4.773, 4.484, 10.632], [-1.598, -0.833, 10.634], [-1.501, 4.525, 10.637], [-3.163, 5.442, 12.72], [-6.315, -3.637, 12.898], [-4.739, 0.903, 12.882], [-2.092, 0.028, 12.96], [-5.298, 3.636, 12.963], [-6.824, -0.949, 12.974], [-7.355, 1.797, 13.615], [-4.2, -1.812, 13.612], [-2.655, 2.724, 13.621], [-1.859, -1.359, 15.09], [-4.217, 4.53, 15.093], [-4.991, -4.102, 15.155], [-1.846, 4.991, 15.097], [-1.082, 0.902, 15.158], [-6.568, -2.26, 15.157], [-3.41, 0.449, 15.136], [-5.006, 2.28, 15.139], [-5.793, -0.016, 15.143], [-2.642, 2.728, 16.657], [-4.208, -1.822, 16.654], [-7.364, 1.808, 16.65], [-6.312, -3.632, 17.185], [-3.175, 5.443, 17.152], [-4.728, 0.908, 17.171], [-5.262, 3.627, 17.698], [-6.832, -0.912, 17.698], [-2.117, -0.002, 17.691], [-6.048, -4.996, 19.212], [-2.903, 4.086, 19.213], [-4.475, -0.455, 19.216], [-1.328, 2.271, 19.22], [-2.904, -2.274, 19.225], [-6.044, 1.357, 19.19], [-5.264, -2.724, 19.216], [-2.118, 6.352, 19.188], [-3.688, 1.815, 19.232], [-5.267, 3.639, 20.716], [-6.851, -0.892, 20.73], [-2.124, 0.004, 20.693], [-2.618, 2.732, 21.266], [-4.256, -1.818, 21.262], [-7.338, 1.798, 21.212], [-6.32, -3.574, 21.835], [-3.167, 5.444, 21.935], [-4.763, 0.897, 21.88]]}, "structure_relaxed_in_r2scan": {"lattice_angstrom": [[-1.573, 8.172, 0.0], [-6.291, -5.448, 0.0], [-2.279, 3.031, 37.556]], "species": ["Cu", "Cu", "Cu", "Cu", "Cu", "Cu", "Cu", "Cu", "Cu", "Mg", "Mg", "Mg", "Cu", "Mg", "Mg", "N", "N", "N", "N", "N", "N", "N", "Ga", "Ga", "Ga", "Ga", "Ga", "Ga", "Ga", "N", "N", "N", "N", "N", "N", "N", "Al", "Al", "Al", "Al", "Al", "Al", "Al", "N", "N", "N", "N", "N", "N", "N", "Ga", "Ga", "Ga", "Ga", "Ga", "Ga", "Ga", "N", "N", "N", "N", "N", "N", "N", "Al", "Al", "Al", "Al", "Al", "Al", "Al", "N", "N", "N", "N", "N", "N", "N", "Ga", "Ga", "Ga", "Ga", "Ga", "Ga", "Ga", "N", "N", "N", "N", "N", "N", "N", "Al", "Al", "Al", "Al", "Al", "Al", "Al", "N", "N", "N", "N", "N", "N", "N", "Ga", "Ga", "Ga", "Ga", "Ga", "Ga", "Ga", "N", "N", "N", "N", "N", "N", "N", "Al", "Al", "Al", "Al", "Al", "Al", "Al", "Ga", "N", "N", "N", "N", "N", "N", "N", "Ga", "Ga", "Ga", "Ga", "Ga", "Ga", "Mg", "Mg", "Mg", "Cu", "Cu", "Cu", "Mg", "Mg", "Mg", "Cu", "Cu", "Cu", "Cu", "Cu", "Cu", "Cu", "Cu", "Cu", "Mg", "Mg", "Mg", "Cu", "Cu", "Cu", "Mg", "Mg", "Mg", "Cu", "Cu", "Cu", "Cu", "Cu", "Cu", "Cu", "Cu", "Cu", "Mg", "Mg", "Mg", "Cu", "Cu", "Cu", "Mg", "Mg", "Mg"], "cartesian_positions_angstrom": [[-6.409, -0.689, -14.404], [-1.745, 0.057, -14.358], [-3.23, 1.93, -14.164], [-4.829, -2.575, -14.256], [-5.632, -4.869, -14.16], [-4.817, 3.768, -14.133], [-4.069, -0.29, -14.21], [-2.418, 4.223, -14.282], [-1.703, 6.482, -14.175], [-2.659, -1.841, -12.43], [-5.535, 1.386, -12.521], [-6.308, -1.656, -12.07], [-4.64, -3.795, -12.222], [-1.38, 0.855, -11.996], [-3.253, 3.552, -11.946], [-4.703, 2.694, -10.571], [-3.032, -0.034, -10.583], [-1.572, 2.741, -10.674], [-6.336, -5.405, -10.476], [-3.215, 5.395, -10.606], [-6.25, 0.011, -10.633], [-4.772, -2.7, -10.514], [-3.152, 1.752, -9.844], [-1.54, -0.973, -9.806], [-6.33, 1.841, -9.884], [-4.647, -0.847, -9.89], [-4.774, 4.53, -9.816], [-1.573, 4.606, -9.889], [-6.305, -3.616, -9.772], [-3.135, 1.81, -7.893], [-6.292, 1.814, -7.908], [-1.567, -0.934, -7.854], [-4.706, -0.9, -7.911], [-4.731, 4.532, -7.87], [-1.574, 4.543, -7.924], [-6.301, -3.617, -7.842], [-3.138, -0.01, -7.311], [-6.283, 0.002, -7.337], [-1.57, 8.165, -7.312], [-4.723, 2.711, -7.322], [-3.148, 5.434, -7.303], [-4.719, -2.707, -7.305], [-1.58, 2.735, -7.307], [-4.716, -2.719, -5.419], [-6.293, -0.003, -5.44], [-3.144, 0.001, -5.423], [-4.719, 2.719, -5.431], [0.002, -0.001, -5.422], [-1.577, 2.73, -5.422], [-3.144, 5.439, -5.418], [-6.292, -3.631, -4.759], [-1.569, 4.541, -4.752], [-4.719, -0.904, -4.756], [-6.291, 1.812, -4.759], [-1.572, -0.911, -4.758], [-3.147, 1.816, -4.755], [-4.72, 4.535, -4.756], [-6.291, -3.632, -2.798], [-1.573, 4.54, -2.798], [-4.718, -0.908, -2.798], [-6.291, 1.816, -2.798], [-1.573, -0.908, -2.798], [-3.145, 1.816, -2.798], [-4.718, 4.54, -2.798], [-4.718, -2.724, -2.226], [-6.291, 0.0, -2.226], [-3.145, 0.0, -2.226], [-4.718, 2.724, -2.226], [0.0, 0.0, -2.226], [-1.573, 2.724, -2.226], [-3.145, 5.448, -2.226], [-4.718, -2.724, -0.334], [-6.291, 0.0, -0.334], [-3.145, 0.0, -0.334], [-4.718, 2.724, -0.334], [0.0, 0.0, -0.334], [-1.573, 2.724, -0.334], [-3.145, 5.448, -0.334], [-6.291, -3.632, 0.334], [-1.573, 4.54, 0.334], [-4.718, -0.908, 0.334], [-6.291, 1.816, 0.334], [-1.573, -0.908, 0.334], [-3.145, 1.816, 0.334], [-4.718, 4.54, 0.334], [-6.291, -3.632, 2.3], [-1.573, 4.54, 2.3], [-4.718, -0.908, 2.3], [-6.291, 1.816, 2.3], [-1.573, -0.908, 2.3], [-3.145, 1.816, 2.3], [-4.718, 4.54, 2.3], [-4.718, -2.724, 2.872], [-6.291, 0.0, 2.872], [-3.145, 0.0, 2.872], [-4.718, 2.724, 2.872], [0.0, 0.0, 2.872], [-1.573, 2.724, 2.872], [-3.145, 5.448, 2.872], [-4.714, -2.727, 4.765], [-6.296, 0.003, 4.759], [-3.143, -0.002, 4.759], [-4.716, 2.729, 4.758], [-0.004, 0.002, 4.764], [-1.569, 2.732, 4.764], [-3.144, 5.449, 4.758], [-6.291, -3.63, 5.432], [-1.578, 4.55, 5.443], [-4.722, -0.904, 5.421], [-6.287, 1.82, 5.424], [-1.574, -0.916, 5.438], [-3.144, 1.817, 5.421], [-4.707, 4.542, 5.44], [-3.143, 1.815, 7.368], [-6.282, 1.822, 7.373], [-4.722, -0.898, 7.37], [-1.575, -0.922, 7.396], [-4.7, 4.546, 7.4], [-1.58, 4.556, 7.405], [-6.289, -3.629, 7.399], [-4.697, -2.706, 7.94], [-1.57, 8.152, 7.947], [-1.592, 2.738, 7.948], [-3.147, 0.002, 7.956], [-4.708, 2.722, 7.967], [-6.288, 0.014, 7.972], [-3.144, 5.451, 8.054], [-6.282, -3.622, 10.305], [-4.689, -2.693, 9.829], [-1.564, 8.149, 9.837], [-3.158, -0.005, 9.828], [-1.601, 2.74, 9.839], [-4.688, 2.711, 9.845], [-6.289, 0.034, 9.855], [-3.146, 5.451, 9.991], [-4.731, -0.896, 10.57], [-6.276, 1.861, 10.606], [-3.121, 1.785, 10.597], [-4.774, 4.488, 10.634], [-1.592, -0.833, 10.636], [-1.505, 4.529, 10.644], [-3.195, 5.437, 12.701], [-6.366, -3.648, 12.982], [-4.776, 0.892, 12.844], [-2.144, -0.01, 12.948], [-5.332, 3.647, 12.946], [-6.909, -0.95, 12.984], [-7.371, 1.784, 13.611], [-4.243, -1.821, 13.616], [-2.701, 2.705, 13.631], [-1.884, -1.367, 15.092], [-4.244, 4.512, 15.084], [-5.008, -4.111, 15.187], [-1.878, 4.975, 15.108], [-1.112, 0.876, 15.197], [-6.599, -2.269, 15.191], [-3.44, 0.434, 15.145], [-5.03, 2.268, 15.146], [-5.825, -0.026, 15.152], [-2.661, 2.723, 16.665], [-4.23, -1.839, 16.659], [-7.38, 1.79, 16.656], [-6.322, -3.648, 17.211], [-3.2, 5.432, 17.148], [-4.744, 0.892, 17.169], [-5.27, 3.606, 17.73], [-6.836, -0.929, 17.724], [-2.126, -0.016, 17.723], [-6.055, -5.015, 19.242], [-2.908, 4.07, 19.22], [-4.475, -0.474, 19.224], [-1.33, 2.254, 19.25], [-2.903, -2.297, 19.249], [-6.047, 1.338, 19.204], [-5.268, -2.747, 19.25], [-2.121, 6.332, 19.198], [-3.694, 1.795, 19.241], [-5.258, 3.614, 20.742], [-6.844, -0.925, 20.754], [-2.12, -0.027, 20.732], [-2.616, 2.712, 21.278], [-4.238, -1.842, 21.292], [-7.33, 1.773, 21.235], [-6.31, -3.612, 21.859], [-3.174, 5.421, 21.942], [-4.751, 0.862, 21.86]]}}], "notes_on_the_results": {"notes": ["the search could add or remove atoms at the chemical potentials given, as if from a reservoir, and the interface energy includes what that gained; had the two crystals been their only source, with pure elements left over or the alloy's proportions shifted, the same cells would give 1.32 J/m², or less if those elements reacted in turn"]}, "run_times": ["structure search with the learned potential PET-MAD, 2 runs (186 to 188 atoms): 942 to 1,215 s each on 16 vCPUs (AMD EPYC).", "r²SCAN relaxation in our DFT code, 2 runs (186 to 188 atoms): 261 to 451 s each on 16 vCPUs (AMD EPYC, Intel Xeon).", "r²SCAN single point in our DFT code (188 atoms): 1,780 s on 16 vCPUs (AMD EPYC).", "r²SCAN single point in our DFT code (186 atoms): 811 s on 16 vCPUs (Intel Xeon)."]}